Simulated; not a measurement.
{"material": "amorphous Sc₀.₆Nb₀.₄O₁.₉ on GaN", "family": "amorphous insulators on GaN and silicon carbide", "design": {"channel": "GaN", "host": "Sc", "guest": "Nb", "share": 0.4, "nitrogen": 0}, "what": "one periodic stack of amorphous Sc₀.₆Nb₀.₄O₁.₉ and GaN(0001), with two interfaces", "formula": "Ga120Nb15Sc23H18N120O81", "method": "Quenched from the melt with the learned potential PET-MAD, and partly relaxed in r²SCAN with the channel's inner planes held. The barriers use this stack's line-up, HSE06 edges for the channel, and dielectric-dependent PBE0 edges for the vibrating glass. The channel is two mirrored halves, whose backs are capped with hydrogen and face each other across a gap.", "check_against_measurements": {"summary": "Barriers for holes were compared with 18 photoemission values from three groups, mostly of simple oxides on GaN. A change of insulator within one group's values was 0.63 eV off, against 1.03 eV for predicting no change, but among the metal oxides alone it was hardly better than predicting no change. Barriers for electrons failed the same check (1.6 eV off, no better than no change), and oxynitrides, the interface's own dipole and the other properties are unchecked.", "properties": {"barrier for holes": {"bar": "missed, with an error in a change of 0.63 eV, where 0.5 was allowed and predicting no change gives 1.03", "least_change_taken_as_resolved": "0.65 eV"}}, "failed": {"barrier for electrons": "an error in a change of 1.63 eV, against a bar of 0.50 and 1.60 for predicting no change"}}, "caveats": ["The hybrid's gaps of these glasses can miss those of real films by about 2 eV either way. Silica's is 9.9 eV against a measured 8.9 (Afanas'ev and Stesmans, 2000), and MgO's barriers on GaN are 2.3 eV for holes and 0.1 for electrons, against a measured 1.2 and 2.8 (Supardan and colleagues, 2019)."], "caution": "Some of these results are doubtful; see the notes after them.", "quench_ps": 13.8, "barriers_ev": {"electrons": 1.568, "holes": 0.967}, "r2scan_gap_at_one_k_point_ev": 2.134, "largest_force_left_ev_angstrom": 0.039, "structure_from_learned_potential": {"lattice_angstrom": [[9.567, 5.524, 0.0], [-9.567, 5.524, 0.0], [0.0, 0.0, 49.732]], "sites_fractional": [["Ga", 0.0023, 0.503, 0.565], ["Ga", 0.1681, 0.8311, 0.5636], ["Ga", 0.9944, 0.9928, 0.5651], ["Ga", 0.1628, 0.3322, 0.5646], ["Ga", 0.3338, 0.667, 0.5638], ["Ga", 0.3325, 0.1671, 0.5649], ["Ga", 0.4945, 0.4954, 0.5637], ["Ga", 0.6686, 0.8314, 0.5631], ["Ga", 0.498, 0.9959, 0.5638], ["Ga", 0.6654, 0.3283, 0.5643], ["Ga", 0.8351, 0.6664, 0.5643], ["Ga", 0.8296, 0.1655, 0.5643], ["N", 0.1687, 0.6666, 0.5504], ["N", 0.3345, 0.0014, 0.5516], ["N", 0.1627, 0.1635, 0.5526], ["N", 0.329, 0.4979, 0.551], ["N", 0.5018, 0.832, 0.5512], ["N", 0.5004, 0.3308, 0.5515], ["N", 0.6652, 0.6623, 0.5519], ["N", 0.8322, 0.9994, 0.5512], ["N", 0.663, 0.1618, 0.551], ["N", 0.8318, 0.4978, 0.5524], ["N", 0.0008, 0.8322, 0.5511], ["N", 0.9968, 0.333, 0.5517], ["Ga", 0.1669, 0.6665, 0.5117], ["Ga", 0.3336, 0.0005, 0.5121], ["Ga", 0.166, 0.1662, 0.5126], ["Ga", 0.3324, 0.4997, 0.5119], ["Ga", 0.5001, 0.8332, 0.5118], ["Ga", 0.5001, 0.3326, 0.5121], ["Ga", 0.6665, 0.6658, 0.5121], ["Ga", 0.8336, 0.0004, 0.512], ["Ga", 0.6663, 0.1659, 0.5119], ["Ga", 0.8334, 0.4997, 0.5125], ["Ga", 0.0003, 0.8336, 0.512], ["Ga", 0.9998, 0.3336, 0.5123], ["N", 0.0, 0.5, 0.4991], ["N", 0.1667, 0.8333, 0.4991], ["N", 0.0, 0.0, 0.4991], ["N", 0.1667, 0.3333, 0.4991], ["N", 0.3333, 0.6667, 0.4991], ["N", 0.3333, 0.1667, 0.4991], ["N", 0.5, 0.5, 0.4991], ["N", 0.6667, 0.8333, 0.4991], ["N", 0.5, 0.0, 0.4991], ["N", 0.6667, 0.3333, 0.4991], ["N", 0.8333, 0.6667, 0.4991], ["N", 0.8333, 0.1667, 0.4991], ["Ga", 0.0, 0.5, 0.4597], ["Ga", 0.1667, 0.8333, 0.4597], ["Ga", 0.0, 0.0, 0.4597], ["Ga", 0.1667, 0.3333, 0.4597], ["Ga", 0.3333, 0.6667, 0.4597], ["Ga", 0.3333, 0.1667, 0.4597], ["Ga", 0.5, 0.5, 0.4597], ["Ga", 0.6667, 0.8333, 0.4597], ["Ga", 0.5, 0.0, 0.4597], ["Ga", 0.6667, 0.3333, 0.4597], ["Ga", 0.8333, 0.6667, 0.4597], ["Ga", 0.8333, 0.1667, 0.4597], ["N", 0.1667, 0.6667, 0.4469], ["N", 0.3333, 1.0, 0.4469], ["N", 0.1667, 0.1667, 0.4469], ["N", 0.3333, 0.5, 0.4469], ["N", 0.5, 0.8333, 0.4469], ["N", 0.5, 0.3333, 0.4469], ["N", 0.6667, 0.6667, 0.4469], ["N", 0.8333, 1.0, 0.4469], ["N", 0.6667, 0.1667, 0.4469], ["N", 0.8333, 0.5, 0.4469], ["N", 0.0, 0.8333, 0.4469], ["N", 1.0, 0.3333, 0.4469], ["Ga", 0.1667, 0.6667, 0.4075], ["Ga", 0.3333, 1.0, 0.4075], ["Ga", 0.1667, 0.1667, 0.4075], ["Ga", 0.3333, 0.5, 0.4075], ["Ga", 0.5, 0.8333, 0.4075], ["Ga", 0.5, 0.3333, 0.4075], ["Ga", 0.6667, 0.6667, 0.4075], ["Ga", 0.8333, 1.0, 0.4075], ["Ga", 0.6667, 0.1667, 0.4075], ["Ga", 0.8333, 0.5, 0.4075], ["Ga", 0.0, 0.8333, 0.4075], ["Ga", 1.0, 0.3333, 0.4075], ["N", 0.0, 0.5, 0.3946], ["N", 0.1667, 0.8333, 0.3946], ["N", 0.0, 0.0, 0.3946], ["N", 0.1667, 0.3333, 0.3946], ["N", 0.3333, 0.6667, 0.3946], ["N", 0.3333, 0.1667, 0.3946], ["N", 0.5, 0.5, 0.3946], ["N", 0.6667, 0.8333, 0.3946], ["N", 0.5, 0.0, 0.3946], ["N", 0.6667, 0.3333, 0.3946], ["N", 0.8333, 0.6667, 0.3946], ["N", 0.8333, 0.1667, 0.3946], ["Ga", 0.0, 0.5, 0.3553], ["Ga", 0.1667, 0.8333, 0.3553], ["Ga", 0.0, 0.0, 0.3553], ["Ga", 0.1667, 0.3333, 0.3553], ["Ga", 0.3333, 0.6667, 0.3553], ["Ga", 0.3333, 0.1667, 0.3553], ["Ga", 0.5, 0.5, 0.3553], ["Ga", 0.6667, 0.8333, 0.3553], ["Ga", 0.5, 0.0, 0.3553], ["Ga", 0.6667, 0.3333, 0.3553], ["Ga", 0.8333, 0.6667, 0.3553], ["Ga", 0.8333, 0.1667, 0.3553], ["N", 0.1667, 0.6667, 0.3424], ["N", 0.3333, 1.0, 0.3424], ["N", 0.1667, 0.1667, 0.3424], ["N", 0.3333, 0.5, 0.3424], ["N", 0.5, 0.8333, 0.3424], ["N", 0.5, 0.3333, 0.3424], ["N", 0.6667, 0.6667, 0.3424], ["N", 0.8333, 1.0, 0.3424], ["N", 0.6667, 0.1667, 0.3424], ["N", 0.8333, 0.5, 0.3424], ["N", 0.0, 0.8333, 0.3424], ["N", 1.0, 0.3333, 0.3424], ["H", 0.3333, 1.0, 0.3219], ["H", 0.1667, 0.1667, 0.3219], ["H", 0.3333, 0.5, 0.3219], ["H", 0.5, 0.8333, 0.3219], ["H", 0.6667, 0.6667, 0.3219], ["H", 0.6667, 0.1667, 0.3219], ["H", 0.8333, 0.5, 0.3219], ["H", 0.0, 0.8333, 0.3219], ["H", 1.0, 0.3333, 0.3219], ["Ga", 0.0012, 0.5063, 0.0005], ["Ga", 0.1681, 0.8391, 0.9996], ["Ga", 0.0037, 0.0052, 0.0016], ["Ga", 0.1662, 0.3383, 0.0001], ["Ga", 0.3388, 0.6718, 0.9982], ["Ga", 0.3339, 0.1674, 0.0002], ["Ga", 0.5039, 0.4997, 0.9998], ["Ga", 0.6631, 0.8357, 0.9999], ["Ga", 0.5017, 0.0042, 0.0013], ["Ga", 0.6659, 0.3355, 0.9995], ["Ga", 0.8374, 0.6766, 0.0022], ["Ga", 0.836, 0.174, 0.9999], ["N", 0.1716, 0.6723, 0.0116], ["N", 0.3342, 0.0022, 0.0132], ["N", 0.1692, 0.1732, 0.0128], ["N", 0.3366, 0.504, 0.0115], ["N", 0.4992, 0.8364, 0.0133], ["N", 0.4994, 0.3326, 0.0132], ["N", 0.6655, 0.67, 0.0133], ["N", 0.8342, 0.0045, 0.0119], ["N", 0.6686, 0.1711, 0.013], ["N", 0.833, 0.504, 0.0126], ["N", 0.0053, 0.8406, 0.0143], ["N", 0.0011, 0.3394, 0.0136], ["Ga", 0.168, 0.6677, 0.0516], ["Ga", 0.3333, 0.0001, 0.0523], ["Ga", 0.1675, 0.168, 0.0523], ["Ga", 0.3341, 0.501, 0.0515], ["Ga", 0.4997, 0.8333, 0.0523], ["Ga", 0.5001, 0.3332, 0.0522], ["Ga", 0.666, 0.667, 0.0523], ["Ga", 0.8331, 0.0005, 0.0519], ["Ga", 0.6672, 0.1675, 0.0522], ["Ga", 0.8331, 0.4999, 0.0521], ["Ga", 0.0012, 0.8343, 0.053], ["Ga", 0.0001, 0.334, 0.0524], ["N", 0.0, 0.5, 0.0651], ["N", 0.1667, 0.8333, 0.0651], ["N", 0.0, 0.0, 0.0651], ["N", 0.1667, 0.3333, 0.0651], ["N", 0.3333, 0.6667, 0.0651], ["N", 0.3333, 0.1667, 0.0651], ["N", 0.5, 0.5, 0.0651], ["N", 0.6667, 0.8333, 0.0651], ["N", 0.5, 0.0, 0.0651], ["N", 0.6667, 0.3333, 0.0651], ["N", 0.8333, 0.6667, 0.0651], ["N", 0.8333, 0.1667, 0.0651], ["Ga", 0.0, 0.5, 0.1044], ["Ga", 0.1667, 0.8333, 0.1044], ["Ga", 0.0, 0.0, 0.1044], ["Ga", 0.1667, 0.3333, 0.1044], ["Ga", 0.3333, 0.6667, 0.1044], ["Ga", 0.3333, 0.1667, 0.1044], ["Ga", 0.5, 0.5, 0.1044], ["Ga", 0.6667, 0.8333, 0.1044], ["Ga", 0.5, 0.0, 0.1044], ["Ga", 0.6667, 0.3333, 0.1044], ["Ga", 0.8333, 0.6667, 0.1044], ["Ga", 0.8333, 0.1667, 0.1044], ["N", 0.1667, 0.6667, 0.1173], ["N", 0.3333, 1.0, 0.1173], ["N", 0.1667, 0.1667, 0.1173], ["N", 0.3333, 0.5, 0.1173], ["N", 0.5, 0.8333, 0.1173], ["N", 0.5, 0.3333, 0.1173], ["N", 0.6667, 0.6667, 0.1173], ["N", 0.8333, 1.0, 0.1173], ["N", 0.6667, 0.1667, 0.1173], ["N", 0.8333, 0.5, 0.1173], ["N", 0.0, 0.8333, 0.1173], ["N", 1.0, 0.3333, 0.1173], ["Ga", 0.1667, 0.6667, 0.1567], ["Ga", 0.3333, 1.0, 0.1567], ["Ga", 0.1667, 0.1667, 0.1567], ["Ga", 0.3333, 0.5, 0.1567], ["Ga", 0.5, 0.8333, 0.1567], ["Ga", 0.5, 0.3333, 0.1567], ["Ga", 0.6667, 0.6667, 0.1567], ["Ga", 0.8333, 1.0, 0.1567], ["Ga", 0.6667, 0.1667, 0.1567], ["Ga", 0.8333, 0.5, 0.1567], ["Ga", 0.0, 0.8333, 0.1567], ["Ga", 1.0, 0.3333, 0.1567], ["N", 0.0, 0.5, 0.1695], ["N", 0.1667, 0.8333, 0.1695], ["N", 0.0, 0.0, 0.1695], ["N", 0.1667, 0.3333, 0.1695], ["N", 0.3333, 0.6667, 0.1695], ["N", 0.3333, 0.1667, 0.1695], ["N", 0.5, 0.5, 0.1695], ["N", 0.6667, 0.8333, 0.1695], ["N", 0.5, 0.0, 0.1695], ["N", 0.6667, 0.3333, 0.1695], ["N", 0.8333, 0.6667, 0.1695], ["N", 0.8333, 0.1667, 0.1695], ["Ga", 0.0, 0.5, 0.2089], ["Ga", 0.1667, 0.8333, 0.2089], ["Ga", 0.0, 0.0, 0.2089], ["Ga", 0.1667, 0.3333, 0.2089], ["Ga", 0.3333, 0.6667, 0.2089], ["Ga", 0.3333, 0.1667, 0.2089], ["Ga", 0.5, 0.5, 0.2089], ["Ga", 0.6667, 0.8333, 0.2089], ["Ga", 0.5, 0.0, 0.2089], ["Ga", 0.6667, 0.3333, 0.2089], ["Ga", 0.8333, 0.6667, 0.2089], ["Ga", 0.8333, 0.1667, 0.2089], ["N", 0.1667, 0.6667, 0.2218], ["N", 0.3333, 1.0, 0.2218], ["N", 0.1667, 0.1667, 0.2218], ["N", 0.3333, 0.5, 0.2218], ["N", 0.5, 0.8333, 0.2218], ["N", 0.5, 0.3333, 0.2218], ["N", 0.6667, 0.6667, 0.2218], ["N", 0.8333, 1.0, 0.2218], ["N", 0.6667, 0.1667, 0.2218], ["N", 0.8333, 0.5, 0.2218], ["N", 0.0, 0.8333, 0.2218], ["N", 1.0, 0.3333, 0.2218], ["H", 0.3333, 1.0, 0.2423], ["H", 0.1667, 0.1667, 0.2423], ["H", 0.3333, 0.5, 0.2423], ["H", 0.5, 0.8333, 0.2423], ["H", 0.6667, 0.6667, 0.2423], ["H", 0.6667, 0.1667, 0.2423], ["H", 0.8333, 0.5, 0.2423], ["H", 0.0, 0.8333, 0.2423], ["H", 1.0, 0.3333, 0.2423], ["O", 0.4907, 0.8256, 0.7553], ["Nb", 0.7073, 0.2067, 0.629], ["O", 0.0802, 0.5691, 0.6511], ["Nb", 0.2806, 0.3241, 0.7739], ["O", 0.7576, 0.374, 0.6531], ["O", 0.1266, 0.3035, 0.7519], ["O", 0.0929, 0.5196, 0.9157], ["O", 0.2973, 0.461, 0.6457], ["O", 0.7605, 0.1988, 0.6908], ["O", 0.2625, 0.2721, 0.8564], ["O", 0.1787, 0.4642, 0.8647], ["O", 0.4728, 0.6901, 0.8489], ["O", 0.5261, 0.9711, 0.8663], ["O", 0.6893, 0.6832, 0.9245], ["Sc", 0.0811, 0.69, 0.9314], ["O", 0.1383, 0.3506, 0.9635], ["O", 0.5219, 0.1243, 0.6457], ["Sc", 0.5663, 0.15, 0.6866], ["O", 0.6631, 0.8133, 0.6017], ["Nb", 0.3034, 0.7677, 0.771], ["O", 0.8825, 0.5777, 0.9169], ["O", 0.2382, 0.1707, 0.8009], ["O", 0.0572, 0.8567, 0.9153], ["O", 0.8504, 0.7086, 0.9661], ["O", 0.2377, 0.1535, 0.9149], ["Sc", 0.8326, 0.0985, 0.8987], ["Sc", 0.1853, 0.5246, 0.6223], ["O", 0.1648, 0.9007, 0.6475], ["O", 0.4476, 0.4602, 0.7595], ["Sc", 0.8111, 0.0593, 0.6776], ["O", 0.4831, 0.968, 0.6026], ["O", 0.3074, 0.3848, 0.7004], ["Nb", 0.1249, 0.3007, 0.7136], ["O", 0.0083, 0.5194, 0.9628], ["O", 0.6374, 0.0032, 0.9187], ["O", 0.4106, 0.6671, 0.7043], ["Sc", 0.3225, 0.003, 0.6225], ["O", 0.4965, 0.1572, 0.9149], ["O", 0.2791, 0.7103, 0.8079], ["Nb", 0.0059, 0.3634, 0.9424], ["O", 0.3065, 0.209, 0.7459], ["O", 0.4805, 0.3641, 0.6495], ["O", 0.6666, 0.0011, 0.6427], ["O", 0.1881, 0.6271, 0.7518], ["O", 0.1478, 0.3285, 0.6026], ["O", 0.327, 0.1647, 0.6026], ["Sc", 0.9088, 0.8625, 0.8809], ["Nb", 0.5114, 0.8418, 0.7178], ["Nb", 0.5559, 0.8274, 0.8738], ["O", 0.4504, 0.9673, 0.7073], ["O", 0.877, 0.6985, 0.651], ["Nb", 0.8115, 0.796, 0.6275], ["O", 0.2848, 0.9201, 0.7613], ["O", 0.0075, 0.1319, 0.6959], ["O", 0.5063, 0.2358, 0.7132], ["O", 0.6512, 0.8371, 0.963], ["O", 0.0144, 0.0078, 0.9634], ["O", 0.4759, 0.739, 0.9081], ["Sc", 0.9373, 0.3979, 0.6715], ["O", 0.6479, 0.3315, 0.8645], ["Sc", 0.6794, 0.5173, 0.6599], ["O", 0.6365, 0.6726, 0.6447], ["Sc", 0.8153, 0.851, 0.9445], ["Sc", 0.4377, 0.2906, 0.9328], ["O", 0.5099, 0.0082, 0.9638], ["Sc", 0.0985, 0.0092, 0.6699], ["O", 0.0338, 0.5377, 0.601], ["O", 0.3461, 0.0738, 0.8498], ["O", 0.2774, 0.4351, 0.8027], ["O", 0.45, 0.4532, 0.5992], ["O", 0.0434, 0.9776, 0.8522], ["O", 0.933, 0.5096, 0.8685], ["Sc", 0.2282, 0.3133, 0.8933], ["Nb", 0.0056, 0.402, 0.8807], ["O", 0.656, 0.3357, 0.9621], ["Sc", 0.66, 0.1841, 0.9383], ["Nb", 0.1494, 0.0041, 0.9403], ["Sc", 0.2917, 0.5697, 0.8292], ["O", 0.8578, 0.6917, 0.6016], ["O", 0.1906, 0.0132, 0.7018], ["Nb", 0.7599, 0.4973, 0.8839], ["O", 0.3007, 0.8373, 0.9221], ["O", 0.7822, 0.6608, 0.87], ["Nb", 0.4587, 0.8626, 0.9371], ["O", 0.4329, 0.7464, 0.6519], ["O", 0.6887, 0.912, 0.7046], ["O", 0.0563, 0.4103, 0.7032], ["O", 0.9098, 0.9811, 0.9129], ["O", 0.9493, 0.9707, 0.6018], ["O", 0.3162, 0.1461, 0.963], ["O", 0.0465, 0.2724, 0.9103], ["Sc", 0.4937, 0.6075, 0.9361], ["O", 0.6181, 0.4264, 0.9114], ["O", 0.7499, 0.9115, 0.8727], ["Sc", 0.7309, 0.5374, 0.9438], ["Sc", 0.4452, 0.5746, 0.6735], ["Sc", 0.4636, 0.3842, 0.7227], ["Nb", 0.5254, 0.8386, 0.6224], ["Sc", 0.9907, 0.1488, 0.6221], ["O", 0.5906, 0.529, 0.693], ["Sc", 0.0402, 0.7005, 0.6274], ["O", 0.8447, 0.2142, 0.9631], ["O", 0.8942, 0.958, 0.6516], ["O", 0.6684, 0.2912, 0.6011], ["Sc", 0.3225, 0.0518, 0.7297], ["O", 0.9111, 0.2418, 0.6478], ["O", 0.8955, 0.2254, 0.8666], ["Nb", 0.3392, 0.3307, 0.6264], ["O", 0.8339, 0.2895, 0.9149], ["O", 0.3547, 0.6785, 0.6013], ["O", 0.3752, 0.6942, 0.9603], ["O", 0.1584, 0.854, 0.9624], ["Nb", 0.2151, 0.1143, 0.8374], ["O", 0.1846, 0.8366, 0.6001], ["O", 0.3792, 0.4307, 0.9165], ["Sc", 0.5075, 0.1396, 0.8747], ["O", 0.8206, 0.1615, 0.6015], ["O", 0.5213, 0.4837, 0.963], ["O", 0.1681, 0.1731, 0.6433]]}, "structure_after_r2scan": {"lattice_angstrom": [[9.567, 5.524, 0.0], [-9.567, 5.524, 0.0], [0.0, 0.0, 49.732]], "sites_fractional": [["Ga", 0.0028, 0.5016, 0.565], ["Ga", 0.1677, 0.8294, 0.5636], ["Ga", 0.9942, 0.9915, 0.565], ["Ga", 0.1626, 0.3302, 0.5648], ["Ga", 0.3336, 0.6656, 0.5642], ["Ga", 0.3326, 0.1653, 0.5648], ["Ga", 0.494, 0.4933, 0.5638], ["Ga", 0.6681, 0.83, 0.5634], ["Ga", 0.4977, 0.994, 0.5643], ["Ga", 0.6654, 0.3262, 0.5647], ["Ga", 0.8349, 0.6649, 0.5643], ["Ga", 0.8295, 0.164, 0.5649], ["N", 0.1691, 0.6654, 0.5504], ["N", 0.3347, 0.9997, 0.5516], ["N", 0.1629, 0.1621, 0.5525], ["N", 0.3288, 0.4965, 0.5511], ["N", 0.5016, 0.8306, 0.5513], ["N", 0.5009, 0.3293, 0.5515], ["N", 0.6648, 0.661, 0.552], ["N", 0.8317, 0.9981, 0.5512], ["N", 0.663, 0.1601, 0.5512], ["N", 0.8316, 0.496, 0.5524], ["N", 0.0005, 0.8307, 0.5511], ["N", 0.9967, 0.3312, 0.5518], ["Ga", 0.1671, 0.6664, 0.5118], ["Ga", 0.3338, 0.0003, 0.5123], ["Ga", 0.166, 0.1661, 0.5127], ["Ga", 0.3322, 0.4996, 0.5121], ["Ga", 0.5001, 0.8331, 0.512], ["Ga", 0.5003, 0.3325, 0.5123], ["Ga", 0.6665, 0.6657, 0.5123], ["Ga", 0.8334, 0.0004, 0.5122], ["Ga", 0.6663, 0.1656, 0.5121], ["Ga", 0.8333, 0.4994, 0.5126], ["Ga", 0.0003, 0.8335, 0.5121], ["Ga", 0.9997, 0.3333, 0.5125], ["N", 0.0, 0.5, 0.4991], ["N", 0.1667, 0.8333, 0.4991], ["N", 0.0, 0.0, 0.4991], ["N", 0.1667, 0.3333, 0.4991], ["N", 0.3333, 0.6667, 0.4991], ["N", 0.3333, 0.1667, 0.4991], ["N", 0.5, 0.5, 0.4991], ["N", 0.6667, 0.8333, 0.4991], ["N", 0.5, 0.0, 0.4991], ["N", 0.6667, 0.3333, 0.4991], ["N", 0.8333, 0.6667, 0.4991], ["N", 0.8333, 0.1667, 0.4991], ["Ga", 0.0, 0.5, 0.4597], ["Ga", 0.1667, 0.8333, 0.4597], ["Ga", 0.0, 0.0, 0.4597], ["Ga", 0.1667, 0.3333, 0.4597], ["Ga", 0.3333, 0.6667, 0.4597], ["Ga", 0.3333, 0.1667, 0.4597], ["Ga", 0.5, 0.5, 0.4597], ["Ga", 0.6667, 0.8333, 0.4597], ["Ga", 0.5, 0.0, 0.4597], ["Ga", 0.6667, 0.3333, 0.4597], ["Ga", 0.8333, 0.6667, 0.4597], ["Ga", 0.8333, 0.1667, 0.4597], ["N", 0.1667, 0.6667, 0.4469], ["N", 0.3333, 1.0, 0.4469], ["N", 0.1667, 0.1667, 0.4469], ["N", 0.3333, 0.5, 0.4469], ["N", 0.5, 0.8333, 0.4469], ["N", 0.5, 0.3333, 0.4469], ["N", 0.6667, 0.6667, 0.4469], ["N", 0.8333, 1.0, 0.4469], ["N", 0.6667, 0.1667, 0.4469], ["N", 0.8333, 0.5, 0.4469], ["N", 0.0, 0.8333, 0.4469], ["N", 1.0, 0.3333, 0.4469], ["Ga", 0.1667, 0.6667, 0.4075], ["Ga", 0.3333, 1.0, 0.4075], ["Ga", 0.1667, 0.1667, 0.4075], ["Ga", 0.3333, 0.5, 0.4075], ["Ga", 0.5, 0.8333, 0.4075], ["Ga", 0.5, 0.3333, 0.4075], ["Ga", 0.6667, 0.6667, 0.4075], ["Ga", 0.8333, 1.0, 0.4075], ["Ga", 0.6667, 0.1667, 0.4075], ["Ga", 0.8333, 0.5, 0.4075], ["Ga", 0.0, 0.8333, 0.4075], ["Ga", 1.0, 0.3333, 0.4075], ["N", 0.0, 0.5, 0.3946], ["N", 0.1667, 0.8333, 0.3946], ["N", 0.0, 0.0, 0.3946], ["N", 0.1667, 0.3333, 0.3946], ["N", 0.3333, 0.6667, 0.3946], ["N", 0.3333, 0.1667, 0.3946], ["N", 0.5, 0.5, 0.3946], ["N", 0.6667, 0.8333, 0.3946], ["N", 0.5, 0.0, 0.3946], ["N", 0.6667, 0.3333, 0.3946], ["N", 0.8333, 0.6667, 0.3946], ["N", 0.8333, 0.1667, 0.3946], ["Ga", 0.0, 0.5, 0.3553], ["Ga", 0.1667, 0.8333, 0.3553], ["Ga", 0.0, 0.0, 0.3553], ["Ga", 0.1667, 0.3333, 0.3553], ["Ga", 0.3333, 0.6667, 0.3553], ["Ga", 0.3333, 0.1667, 0.3553], ["Ga", 0.5, 0.5, 0.3553], ["Ga", 0.6667, 0.8333, 0.3553], ["Ga", 0.5, 0.0, 0.3553], ["Ga", 0.6667, 0.3333, 0.3553], ["Ga", 0.8333, 0.6667, 0.3553], ["Ga", 0.8333, 0.1667, 0.3553], ["N", 0.1667, 0.6667, 0.3424], ["N", 0.3333, 1.0, 0.3424], ["N", 0.1667, 0.1667, 0.3424], ["N", 0.3333, 0.5, 0.3424], ["N", 0.5, 0.8333, 0.3424], ["N", 0.5, 0.3333, 0.3424], ["N", 0.6667, 0.6667, 0.3424], ["N", 0.8333, 1.0, 0.3424], ["N", 0.6667, 0.1667, 0.3424], ["N", 0.8333, 0.5, 0.3424], ["N", 0.0, 0.8333, 0.3424], ["N", 1.0, 0.3333, 0.3424], ["H", 0.3333, 1.0, 0.3219], ["H", 0.1667, 0.1667, 0.3219], ["H", 0.3333, 0.5, 0.3219], ["H", 0.5, 0.8333, 0.3219], ["H", 0.6667, 0.6667, 0.3219], ["H", 0.6667, 0.1667, 0.3219], ["H", 0.8333, 0.5, 0.3219], ["H", 0.0, 0.8333, 0.3219], ["H", 1.0, 0.3333, 0.3219], ["Ga", 0.0019, 0.5061, 0.0001], ["Ga", 0.1665, 0.8393, 0.9981], ["Ga", 0.0032, 0.004, 0.0013], ["Ga", 0.1673, 0.3378, 0.0002], ["Ga", 0.3389, 0.6705, 0.9982], ["Ga", 0.3312, 0.1657, 0.9986], ["Ga", 0.5042, 0.4982, 0.9994], ["Ga", 0.6619, 0.8343, 0.0003], ["Ga", 0.5021, 0.0042, 0.0011], ["Ga", 0.6654, 0.3338, 0.999], ["Ga", 0.8369, 0.6759, 0.0022], ["Ga", 0.8371, 0.1737, 0.9998], ["N", 0.1718, 0.6732, 0.0112], ["N", 0.3336, 0.0018, 0.0123], ["N", 0.1689, 0.1722, 0.0127], ["N", 0.3376, 0.5036, 0.0116], ["N", 0.4985, 0.8362, 0.0134], ["N", 0.4981, 0.3299, 0.0126], ["N", 0.6649, 0.6687, 0.0134], ["N", 0.8335, 0.0035, 0.012], ["N", 0.6696, 0.1707, 0.0128], ["N", 0.8329, 0.503, 0.0123], ["N", 0.0053, 0.8397, 0.0142], ["N", 0.0021, 0.3395, 0.0134], ["Ga", 0.1681, 0.6683, 0.0513], ["Ga", 0.3329, 0.0001, 0.0517], ["Ga", 0.1677, 0.1678, 0.0521], ["Ga", 0.3343, 0.5009, 0.0515], ["Ga", 0.4995, 0.8334, 0.0523], ["Ga", 0.4995, 0.3325, 0.0518], ["Ga", 0.6658, 0.6667, 0.0523], ["Ga", 0.8331, 0.0005, 0.0519], ["Ga", 0.6673, 0.1675, 0.0521], ["Ga", 0.8329, 0.4997, 0.0519], ["Ga", 0.0014, 0.8343, 0.0527], ["Ga", 0.0002, 0.3341, 0.0523], ["N", 0.0, 0.5, 0.0651], ["N", 0.1667, 0.8333, 0.0651], ["N", 0.0, 0.0, 0.0651], ["N", 0.1667, 0.3333, 0.0651], ["N", 0.3333, 0.6667, 0.0651], ["N", 0.3333, 0.1667, 0.0651], ["N", 0.5, 0.5, 0.0651], ["N", 0.6667, 0.8333, 0.0651], ["N", 0.5, 0.0, 0.0651], ["N", 0.6667, 0.3333, 0.0651], ["N", 0.8333, 0.6667, 0.0651], ["N", 0.8333, 0.1667, 0.0651], ["Ga", 0.0, 0.5, 0.1044], ["Ga", 0.1667, 0.8333, 0.1044], ["Ga", 0.0, 0.0, 0.1044], ["Ga", 0.1667, 0.3333, 0.1044], ["Ga", 0.3333, 0.6667, 0.1044], ["Ga", 0.3333, 0.1667, 0.1044], ["Ga", 0.5, 0.5, 0.1044], ["Ga", 0.6667, 0.8333, 0.1044], ["Ga", 0.5, 0.0, 0.1044], ["Ga", 0.6667, 0.3333, 0.1044], ["Ga", 0.8333, 0.6667, 0.1044], ["Ga", 0.8333, 0.1667, 0.1044], ["N", 0.1667, 0.6667, 0.1173], ["N", 0.3333, 1.0, 0.1173], ["N", 0.1667, 0.1667, 0.1173], ["N", 0.3333, 0.5, 0.1173], ["N", 0.5, 0.8333, 0.1173], ["N", 0.5, 0.3333, 0.1173], ["N", 0.6667, 0.6667, 0.1173], ["N", 0.8333, 1.0, 0.1173], ["N", 0.6667, 0.1667, 0.1173], ["N", 0.8333, 0.5, 0.1173], ["N", 0.0, 0.8333, 0.1173], ["N", 1.0, 0.3333, 0.1173], ["Ga", 0.1667, 0.6667, 0.1567], ["Ga", 0.3333, 1.0, 0.1567], ["Ga", 0.1667, 0.1667, 0.1567], ["Ga", 0.3333, 0.5, 0.1567], ["Ga", 0.5, 0.8333, 0.1567], ["Ga", 0.5, 0.3333, 0.1567], ["Ga", 0.6667, 0.6667, 0.1567], ["Ga", 0.8333, 1.0, 0.1567], ["Ga", 0.6667, 0.1667, 0.1567], ["Ga", 0.8333, 0.5, 0.1567], ["Ga", 0.0, 0.8333, 0.1567], ["Ga", 1.0, 0.3333, 0.1567], ["N", 0.0, 0.5, 0.1695], ["N", 0.1667, 0.8333, 0.1695], ["N", 0.0, 0.0, 0.1695], ["N", 0.1667, 0.3333, 0.1695], ["N", 0.3333, 0.6667, 0.1695], ["N", 0.3333, 0.1667, 0.1695], ["N", 0.5, 0.5, 0.1695], ["N", 0.6667, 0.8333, 0.1695], ["N", 0.5, 0.0, 0.1695], ["N", 0.6667, 0.3333, 0.1695], ["N", 0.8333, 0.6667, 0.1695], ["N", 0.8333, 0.1667, 0.1695], ["Ga", 0.0, 0.5, 0.2089], ["Ga", 0.1667, 0.8333, 0.2089], ["Ga", 0.0, 0.0, 0.2089], ["Ga", 0.1667, 0.3333, 0.2089], ["Ga", 0.3333, 0.6667, 0.2089], ["Ga", 0.3333, 0.1667, 0.2089], ["Ga", 0.5, 0.5, 0.2089], ["Ga", 0.6667, 0.8333, 0.2089], ["Ga", 0.5, 0.0, 0.2089], ["Ga", 0.6667, 0.3333, 0.2089], ["Ga", 0.8333, 0.6667, 0.2089], ["Ga", 0.8333, 0.1667, 0.2089], ["N", 0.1667, 0.6667, 0.2218], ["N", 0.3333, 1.0, 0.2218], ["N", 0.1667, 0.1667, 0.2218], ["N", 0.3333, 0.5, 0.2218], ["N", 0.5, 0.8333, 0.2218], ["N", 0.5, 0.3333, 0.2218], ["N", 0.6667, 0.6667, 0.2218], ["N", 0.8333, 1.0, 0.2218], ["N", 0.6667, 0.1667, 0.2218], ["N", 0.8333, 0.5, 0.2218], ["N", 0.0, 0.8333, 0.2218], ["N", 1.0, 0.3333, 0.2218], ["H", 0.3333, 1.0, 0.2423], ["H", 0.1667, 0.1667, 0.2423], ["H", 0.3333, 0.5, 0.2423], ["H", 0.5, 0.8333, 0.2423], ["H", 0.6667, 0.6667, 0.2423], ["H", 0.6667, 0.1667, 0.2423], ["H", 0.8333, 0.5, 0.2423], ["H", 0.0, 0.8333, 0.2423], ["H", 1.0, 0.3333, 0.2423], ["O", 0.4953, 0.8301, 0.7571], ["Nb", 0.7077, 0.2055, 0.6298], ["O", 0.0798, 0.5624, 0.6513], ["Nb", 0.2736, 0.3177, 0.7747], ["O", 0.7645, 0.3761, 0.6523], ["O", 0.1248, 0.3136, 0.7541], ["O", 0.1008, 0.5181, 0.9156], ["O", 0.2989, 0.4573, 0.6453], ["O", 0.7521, 0.1934, 0.6895], ["O", 0.2804, 0.2684, 0.8552], ["O", 0.1871, 0.4557, 0.8655], ["O", 0.4873, 0.6881, 0.8499], ["O", 0.5445, 0.968, 0.867], ["O", 0.6897, 0.68, 0.9243], ["Sc", 0.0915, 0.692, 0.9309], ["O", 0.1473, 0.3523, 0.9635], ["O", 0.5208, 0.1201, 0.6462], ["Sc", 0.5548, 0.1359, 0.6874], ["O", 0.6623, 0.8114, 0.6016], ["Nb", 0.3135, 0.7824, 0.7735], ["O", 0.8887, 0.5771, 0.9169], ["O", 0.2351, 0.1617, 0.7996], ["O", 0.0743, 0.8529, 0.9122], ["O", 0.8454, 0.7058, 0.9661], ["O", 0.242, 0.1489, 0.9126], ["Sc", 0.8514, 0.0952, 0.9001], ["Sc", 0.1842, 0.5192, 0.6226], ["O", 0.1614, 0.8939, 0.647], ["O", 0.4486, 0.4327, 0.7608], ["Sc", 0.8131, 0.0571, 0.6788], ["O", 0.4824, 0.9641, 0.6027], ["O", 0.3068, 0.382, 0.6988], ["Nb", 0.131, 0.2814, 0.7158], ["O", 0.0123, 0.5185, 0.9625], ["O", 0.6559, 0.0004, 0.9201], ["O", 0.4118, 0.6615, 0.7059], ["Sc", 0.3197, 0.998, 0.6225], ["O", 0.5065, 0.153, 0.9138], ["O", 0.2878, 0.7091, 0.8096], ["Nb", 0.0145, 0.3643, 0.9426], ["O", 0.2652, 0.2047, 0.739], ["O", 0.4826, 0.36, 0.6489], ["O", 0.6657, 0.9975, 0.6428], ["O", 0.1981, 0.6513, 0.7526], ["O", 0.1474, 0.3227, 0.6026], ["O", 0.3268, 0.1601, 0.6022], ["Sc", 0.928, 0.8556, 0.8817], ["Nb", 0.5079, 0.8369, 0.7193], ["Nb", 0.5725, 0.824, 0.875], ["O", 0.4416, 0.9559, 0.7082], ["O", 0.8764, 0.6959, 0.6509], ["Nb", 0.8102, 0.7928, 0.6274], ["O", 0.2967, 0.9371, 0.7646], ["O", 0.0078, 0.1143, 0.6973], ["O", 0.4915, 0.2223, 0.7141], ["O", 0.6452, 0.8317, 0.9633], ["O", 0.0068, 0.0027, 0.9639], ["O", 0.4832, 0.7371, 0.9084], ["Sc", 0.94, 0.3924, 0.6727], ["O", 0.6569, 0.3263, 0.8646], ["Sc", 0.6797, 0.5144, 0.6598], ["O", 0.6348, 0.6684, 0.6443], ["Sc", 0.8096, 0.8456, 0.9452], ["Sc", 0.44, 0.2811, 0.9318], ["O", 0.5179, 0.0109, 0.9637], ["Sc", 0.093, 0.9981, 0.6703], ["O", 0.0341, 0.5339, 0.6009], ["O", 0.3605, 0.0691, 0.8468], ["O", 0.2806, 0.4339, 0.8028], ["O", 0.4478, 0.4482, 0.599], ["O", 0.0587, 0.9756, 0.8529], ["O", 0.9398, 0.5024, 0.8683], ["Sc", 0.2368, 0.3128, 0.8914], ["Nb", 0.0118, 0.3963, 0.8813], ["O", 0.6586, 0.3313, 0.9615], ["Sc", 0.6692, 0.1825, 0.9378], ["Nb", 0.136, 0.0027, 0.9376], ["Sc", 0.3026, 0.5692, 0.8302], ["O", 0.8555, 0.6876, 0.6015], ["O", 0.184, 0.9857, 0.7012], ["Nb", 0.7674, 0.4931, 0.8838], ["O", 0.3127, 0.8332, 0.923], ["O", 0.7942, 0.657, 0.8694], ["Nb", 0.4702, 0.8605, 0.9383], ["O", 0.4311, 0.7421, 0.6524], ["O", 0.6835, 0.9099, 0.7049], ["O", 0.0534, 0.3821, 0.7035], ["O", 0.9432, 0.9814, 0.9152], ["O", 0.9494, 0.9681, 0.6016], ["O", 0.306, 0.1431, 0.9615], ["O", 0.0578, 0.2705, 0.9109], ["Sc", 0.4907, 0.5978, 0.9359], ["O", 0.6246, 0.4228, 0.9112], ["O", 0.7682, 0.9074, 0.8761], ["Sc", 0.7337, 0.5342, 0.9435], ["Sc", 0.4416, 0.569, 0.6742], ["Sc", 0.459, 0.3781, 0.7219], ["Nb", 0.5244, 0.8348, 0.6231], ["Sc", 0.9898, 0.1439, 0.6228], ["O", 0.5881, 0.5227, 0.6928], ["Sc", 0.0387, 0.6949, 0.6278], ["O", 0.8517, 0.2137, 0.9629], ["O", 0.8917, 0.9551, 0.6515], ["O", 0.6662, 0.2856, 0.6014], ["Sc", 0.3092, 0.0479, 0.7304], ["O", 0.9141, 0.2377, 0.6488], ["O", 0.9064, 0.2174, 0.8676], ["Nb", 0.3387, 0.3258, 0.6265], ["O", 0.8455, 0.2887, 0.9144], ["O", 0.3537, 0.6749, 0.6015], ["O", 0.3753, 0.6881, 0.9605], ["O", 0.1502, 0.8528, 0.961], ["Nb", 0.2258, 0.1084, 0.8365], ["O", 0.1827, 0.8325, 0.5999], ["O", 0.386, 0.4241, 0.9153], ["Sc", 0.5164, 0.1329, 0.8736], ["O", 0.8225, 0.1603, 0.602], ["O", 0.5232, 0.4798, 0.9628], ["O", 0.1694, 0.1653, 0.6433]]}, "definitions": "The barrier for holes is the channel's valence edge less the insulator's, and that for electrons is the insulator's conduction edge less the channel's. By our own rule, the glass's valence edge passes over one filled level for every 20 anions, which in oxides usually puts it 0.2 to 0.7 eV under the highest, and with nitrogen can put it further. Its conduction edge passes over up to as many empty levels that are spread over fewer than ten atoms.", "notes_on_the_results": {"known_limit": "Against 12 measured cases on GaN and SiC, ten of this method's conduction edges were within about 0.8 eV, as often high as low. MgO's was about 3 eV too low, and that of an oxide of Al and Ti 1.5 eV too high. So a change in the barrier for electrons between insulators was no better than predicting none. "}, "run_times": ["r²SCAN and HSE06 on the channel's crystal (4 atoms): 11 s on 16 vCPUs (Intel Xeon).", "melt, quench and vibrations of the glass with PET-MAD, 6 runs (104 atoms): 2,080 to 2,595 s each on 4 vCPUs (AMD EPYC).", "r²SCAN relaxation of the glass in the DFT code, 6 runs (104 atoms): 195 to 730 s each on 16 vCPUs (AMD EPYC, Intel Xeon).", "levels of the glass in the DFT code, once with HSE06 and twice with dielectric-dependent PBE0, 6 runs (104 atoms): 246 to 1,120 s each on 16 vCPUs (AMD EPYC, Intel Xeon).", "melt and quench of the insulator on the channel with PET-MAD, 10 runs (287 atoms): 770 to 1,794 s each on 16 vCPUs (AMD EPYC, Intel Xeon).", "r²SCAN relaxation of the stack in the DFT code, 10 runs (377 atoms): 385 to 1,036 s each on 16 vCPUs (AMD EPYC, Intel Xeon)."]}